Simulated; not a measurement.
{"series": "Loss of NMe2 from W(NMe2)Z5 as a radical, in the gas", "what_changes": "the ligand Z, which stays", "about": "These values are gathered from the members' own records, and the series may have further members that aren't given here. A pair of members is compared in the methods that have both. The methods disagree on it if two put it in opposite orders, each by more than any stated margin, and it's otherwise too close to tell if one is within that margin. Signs are counted likewise. A percentage is null where the mean size is within the margin. Agreement between methods doesn't show that they're right.", "quantities": [{"quantity": "the reaction's enthalpy at 298 K, in kJ/mol", "methods_and_checks": ["Single points, in Gaussian bases, on PBE0-D3(BJ) structures, with shared vibrational and spin–orbit terms. CCSD(T) is in a triple-zeta basis, with MP2's correction to quadruple zeta. A member may never have been made. The check that follows covers only the members that are marked as within it. On 30 measured transition metals' bond enthalpies (nearly all to F, Cl or methyl, and none of them to Zr or Hf), ωB97M-V is off by a mean of 18 kJ/mol (4.8%), and passes the marks that were set beforehand."], "members": [{"member": "WF5(NMe2) (Z = F)", "note": "ωB97M-V's reaction energy is 31 kJ/mol below CCSD(T)'s 337 (both electronic), so the main value is unsure.", "ωB97M-V": 285.5, "PBE0-D3(BJ)": 293.6, "r²SCAN-D4": 315.4, "ωB97M(2)": 313.8, "CCSD(T)": 316.2}, {"member": "WCl5(NMe2) (Z = Cl)", "note": "ωB97M-V's reaction energy is 39 kJ/mol below CCSD(T)'s 241 (both electronic), so the main value is unsure. WCl5 has a degenerate ground state, whose spin–orbit lowering (about 13 kJ/mol to first order) is treated only roughly, and may be missed in part or wholly. Every method shares that error.", "ωB97M-V": 180.9, "PBE0-D3(BJ)": 197.2, "r²SCAN-D4": 210.4, "ωB97M(2)": 222.5, "CCSD(T)": 220.0}, {"member": "W(NMe2)6 (Z = NMe2, dimethylamido)", "ωB97M-V": 211.9, "PBE0-D3(BJ)": 222.7, "r²SCAN-D4": 241.5, "ωB97M(2)": 262.0}], "agreement": {"margin": 4.0, "all methods": {"on_each_member's_sign": {"agree": 3, "disagree": 0}, "on_each_pair's_order": {"agree": 3, "disagree": 0}}, "PBE0-D3(BJ) against ωB97M-V": {"on_each_member's_sign": {"agree": 3, "disagree": 0}, "on_each_pair's_order": {"agree": 3, "disagree": 0}, "mean_difference": 11.7, "mean_absolute_difference_as_percent_of_the_mean_size": 5.2, "mean_absolute_difference_in_changes_between_members_as_percent_of_their_mean_size": 7.8}, "r²SCAN-D4 against ωB97M-V": {"on_each_member's_sign": {"agree": 3, "disagree": 0}, "on_each_pair's_order": {"agree": 3, "disagree": 0}, "mean_difference": 29.7, "mean_absolute_difference_as_percent_of_the_mean_size": 13.1, "mean_absolute_difference_in_changes_between_members_as_percent_of_their_mean_size": 0.4}, "ωB97M(2) against ωB97M-V": {"on_each_member's_sign": {"agree": 3, "disagree": 0}, "on_each_pair's_order": {"agree": 3, "disagree": 0}, "mean_difference": 40.0, "mean_absolute_difference_as_percent_of_the_mean_size": 17.7, "mean_absolute_difference_in_changes_between_members_as_percent_of_their_mean_size": 20.8}, "CCSD(T) against ωB97M-V": {"on_each_member's_sign": {"agree": 2, "disagree": 0}, "on_each_pair's_order": {"agree": 1, "disagree": 0}, "mean_difference": 34.9, "mean_absolute_difference_as_percent_of_the_mean_size": 15.0, "mean_absolute_difference_in_changes_between_members_as_percent_of_their_mean_size": 8.0}}}, {"quantity": "the length of the bond that breaks, in Å", "methods_and_checks": ["Relaxed in PBE0-D3(BJ), in the DFT code. On 33 measured gas-phase bond lengths, PBE0-D3(BJ) is off by a mean of 0.009 Å (0.5%), and passes the marks that were set beforehand."], "members": [{"member": "WF5(NMe2) (Z = F)", "PBE0-D3(BJ)": 1.92}, {"member": "WCl5(NMe2) (Z = Cl)", "PBE0-D3(BJ)": 1.934}, {"member": "W(NMe2)6 (Z = NMe2, dimethylamido)", "PBE0-D3(BJ)": 2.021}]}]}